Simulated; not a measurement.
{"formula": "BaIn2P2", "space_group": "P2_1/m", "property": "lattice thermal conductivity", "of": {"temperature_K": 300}, "method": {"name": "the phonons' Boltzmann equation with three-phonon, four-phonon and isotope scattering, and wave-like tunnelling between branches, on forces from r²SCAN+rVV10", "program": "The DFT code, phono3py 4.13 and FourPhonon 1.3, with our own scripts for the force constants", "known_error": "In our test of r²SCAN near 300 K on 44 crystals that are bonded in three dimensions, it lay typically 13% above single crystals' measured values and 50% above polycrystals', and one in ten was off by a factor of 2."}, "notes": ["The conductivity is a mean over directions, for the perfect lattice as it is at 0 K, whether or not that survives to this temperature.", "The force constants were fitted to the forces in 70 randomly displaced supercells, with Born charges found by perturbation theory with r²SCAN.", "The strongest bonds set the cubic forces' share, which says little of a loosely held atom.", "The carriers' medians are weighted by the heat that each mode carries, and that of the free path needn't be the product of the other two. These medians follow whichever modes still carry the heat, so more scattering can raise them.", "The carriers' speed along a direction is only its part that way, and the figures that name no direction are of the mean.", "Branches are counted from the lowest at each wavevector.", "The phonons' mesh has 325 wavevectors, and a listed mode's share of the heat is that of all its equivalent wavevectors together. The modes nearest Γ also stand for the longer waves that the mesh misses, so their shares, and those of the lowest frequencies, depend on the mesh.", "Tunnelling between branches is in the conductivity, and is left out of the shares of the heat and of the medians.", "An element's sites are numbered in the order in which the structure lists them.", "Wavevectors q are in the reciprocal axes of the conventional cell."], "caution": "The crystal's structure or ground state is in some doubt; see the notes after the results.", "values": {"conductivity_W_per_m_K": 3.1, "conductivity_by_axis_W_per_m_K": {"a": 2.7, "b": 4.8, "c": 1.8}, "principal_conductivities_W_per_m_K": [1.7, 2.8, 4.8], "isotopically_pure_conductivity_W_per_m_K": 3.1, "conductivity_in_100_nm_grains_W_per_m_K": 2.1, "conductivity_by_axis_within_one_100_nm_grain_W_per_m_K": {"a": 1.8, "b": 3.4, "c": 1.2}, "frequency_below_which_heat_is_carried_in_100_nm_grains_cm-1": {"50%": 57, "90%": 108}, "percent_of_heat_by_the_lowest_three_branches_in_100_nm_grains": 36, "lattice_thermal_diffusivity_mm2_per_s": 2.2, "isochoric_heat_capacity_MJ_per_m3_K": 1.43, "heat_carriers": {"median_free_path_nm": 30, "median_speed_km_per_s": 1.7, "median_lifetime_ps": 18, "percent_of_heat_capacity_that_carries_half_the_heat": 1.7}, "heat_carriers_along_the_best_direction": {"median_speed_km_per_s": 1.3, "median_lifetime_ps": 17, "percent_of_heat_capacity_that_carries_half_the_heat": 1.4}, "heat_carriers_along_the_worst_direction": {"median_speed_km_per_s": 1.0, "median_lifetime_ps": 20, "percent_of_heat_capacity_that_carries_half_the_heat": 0.65}, "frequency_below_which_heat_is_carried_cm-1": {"50%": 43, "90%": 100}, "percent_of_heat_by_frequency_cm-1": {"0 to 20": 13, "20 to 40": 31, "40 to 60": 21, "60 to 80": 14, "80 to 100": 11, "100 to 120": 6, "over 120": 4}, "percent_of_heat_by_branch": {"1": 18, "2": 17, "3": 14, "4": 7, "5": 4, "6": 3, "7 to 60": 37}, "modes_that_carry_the_most_heat": [{"branch": 3, "at": "q = (0, 1/13, 0)", "equivalent_wavevectors": 2, "frequency_cm-1": 27, "speed_km_per_s": 4.3, "lifetime_ps": 62, "percent_of_heat": 3.4}, {"branch": 3, "at": "q = (0, 1/13, 1/5)", "equivalent_wavevectors": 4, "frequency_cm-1": 31, "speed_km_per_s": 3.8, "lifetime_ps": 47, "percent_of_heat": 3.3}, {"branch": 1, "at": "q = (0, 1/13, 0)", "equivalent_wavevectors": 2, "frequency_cm-1": 13, "speed_km_per_s": 2.1, "lifetime_ps": 130, "percent_of_heat": 1.8}, {"branch": 3, "at": "q = (1/5, 0, 0)", "equivalent_wavevectors": 2, "frequency_cm-1": 25, "speed_km_per_s": 3.5, "lifetime_ps": 43, "percent_of_heat": 1.8}, {"branch": 2, "at": "q = (1/5, 1/13, 0)", "equivalent_wavevectors": 4, "frequency_cm-1": 20, "speed_km_per_s": 2.2, "lifetime_ps": 64, "percent_of_heat": 1.7}, {"branch": 1, "at": "q = (0, 0, 1/5)", "equivalent_wavevectors": 2, "frequency_cm-1": 10, "speed_km_per_s": 1.9, "lifetime_ps": 160, "percent_of_heat": 1.4}, {"branch": 4, "at": "q = (1/5, 1/13, 0)", "equivalent_wavevectors": 4, "frequency_cm-1": 41, "speed_km_per_s": 3.4, "lifetime_ps": 22, "percent_of_heat": 1.4}, {"branch": 1, "at": "q = (1/5, 1/13, 0)", "equivalent_wavevectors": 4, "frequency_cm-1": 18, "speed_km_per_s": 1.8, "lifetime_ps": 73, "percent_of_heat": 1.3}], "heat_capacity_weighted_anharmonic_linewidth_percent_of_frequency": 0.97, "cubic_forces_at_classical_thermal_displacements_percent_of_harmonic": 19, "four_phonon_percent_of_heat_carrying_phonons_scattering": 9, "tunnelling_percent_of_conductivity": 4}, "structure": {"cell": {"a": 10.015, "b": 4.187, "c": 13.033, "beta": 95.31}, "sites": [["Ba", "2e", 0.0525, 0.25, 0.344], ["Ba", "2e", 0.66, 0.25, 0.9106], ["In", "2e", 0.0525, 0.25, 0.9041], ["In", "2e", 0.2724, 0.25, 0.7828], ["In", "2e", 0.4541, 0.25, 0.3365], ["In", "2e", 0.6872, 0.25, 0.467], ["P", "2e", 0.1079, 0.25, 0.1053], ["P", "2e", 0.1755, 0.25, 0.5888], ["P", "2e", 0.5773, 0.25, 0.1629], ["P", "2e", 0.7036, 0.25, 0.6669]], "relaxed_in": "r²SCAN+rVV10", "starting_structure": "a measured one from the Crystallography Open Database"}, "ground_state": {"method": "r²SCAN+rVV10", "program": "dft", "energy_above_hull_meV_per_atom": 0, "magnetic_order": "none"}, "notes_on_the_results": {"notes": ["The direction of the lowest principal value lies 18° from the normal to a and b.", "The conductivity would be 11% higher without four-phonon scattering, and 2% lower in the relaxation-time approximation.", "Our own correction for the longest sound waves, which phono3py's mesh samples poorly, gives 12% of the conductivity.", "The grains' walls are taken to scatter every phonon. The conductivity in grains includes 0.13 W/(m K) of tunnelling, which was calculated again with the walls' scattering added to the modes' widths. The values by axis within one grain include tunnelling.", "Tunnelling isn't calculated again for the mean values without four-phonon scattering and with one isotope of each element, but is held at 0.12 W/(m K).", "By the fitted force constants, the lowest optical mode at Γ is 32 cm⁻¹, with 51% of its kinetic energy on In (25% on In2 and 16% on In1), 32% on Ba (25% on Ba2) and 17% on P; and the lowest mode of the waves that double the cell, at q = (0, 0, 1/2), is 20 cm⁻¹, moving the atoms mostly along a, with 54% of its kinetic energy on In (18% on In3 and 17% on In4), 32% on Ba (18% on Ba1 and 13% on Ba2) and 14% on P. Under 40 cm⁻¹ the fit can be off by tens of cm⁻¹, and can hide a weak instability. A mode can be low because its atoms are heavy, so these shares needn't show which atom is held most loosely.", "A separate calculation of its harmonic spectrum, by frozen waves, found no imaginary mode at its own wavevectors.", "The remaining notes are on the crystal's structure and ground state.", "Learned potentials relaxed some other structures of this formula and put them higher, and DFT didn't calculate them, so one may still be lower.", "At its size, the gap in r²SCAN+rVV10 is typically 20 to 40% too narrow, by our tests, and can be under half the real one."]}, "run_times": {"this_property": ["Drawing of randomly displaced supercells: 2 s on 4 vCPUs (AMD EPYC).", "r²SCAN+rVV10 single point, 74 runs: from 7 s (60 atoms, 4 k-points) to 61 s (100 atoms, 12 k-points) on 16 vCPUs (AMD EPYC), summing to 27 min.", "r²SCAN DFPT permittivity and Born charges with their ground state (20 atoms, 72 k-points, further k-points of its own for the field's response): 3.0 min on 16 vCPUs (AMD EPYC).", "phono3py and FourPhonon, phonon Boltzmann transport with three-phonon scattering and randomly sampled four-phonon processes, after a fit of force constants to given forces (20 atoms, 325 three-phonon q-points): 4.3 min on 16 vCPUs (AMD EPYC).", "Together these used 9.2 vCPU-hours."]}}